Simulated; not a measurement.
{"formula": "K2Zn(CN)4", "space_group": "Fd-3m", "property": "relaxed structure and ground state", "method": {"name": "BEEF-vdW", "program": "VASP 6.6.1", "in_general": "The crystal is relaxed with density functional theory in VASP, a plane-wave PAW code, using BEEF-vdW, a nonlocal van der Waals functional that was trained on molecules, solids and surfaces, with spin. DFT starts from a learned potential's guess (PET-MAD or PET-OMat) where that lies near the starting structure, and from the starting structure too where the guess goes far. A few collinear magnetic orders are tried wherever a moment survives, and the relaxation keeps the starting symmetry unless such an order lowers it. All this is at 0 K, for perfectly ordered crystals, without zero-point energy, spin–orbit coupling or a Hubbard U. VASP gives the energies, forces and stresses, and our own optimiser moves the atoms and the cell, with the stress corrected for the finite cutoff."}, "structure": {"origin_choice": 2, "cell": {"a": 12.741}, "sites": [["K", "16c", 0, 0, 0], ["Zn", "8b", 0.375, 0.375, 0.375], ["C", "32e", 0.283, 0.283, 0.283], ["N", "32e", 0.23, 0.23, 0.23]], "relaxed_in": "BEEF-vdW", "starting_structure": "a calculated one from the Materials Project", "before_relaxation": {"space_group": "Fd-3m", "origin_choice": 2, "cell": {"a": 12.698}, "sites": [["K", "16c", 0, 0, 0], ["Zn", "8b", 0.375, 0.375, 0.375], ["C", "32e", 0.2835, 0.2835, 0.2835], ["N", "32e", 0.2301, 0.2301, 0.2301]]}}, "values": {"volume_Å3_per_atom": 23.5, "density_g_per_cm3": 1.59, "formation_energy_eV_per_atom": -0.226, "band_gap_eV": 6.12, "least_direct_gap_eV": 6.19, "magnetic_order": "none"}, "notes_on_the_results": {"notes": ["Relaxed K₂Zn(CN)₄: space group Fd-3m, 22 atoms in the primitive cell, 23.50 Å³ per atom, 1.59 g/cm³", "Neighbours: K has 6 N at 2.95 Å [KN₆ octahedron, angles 80 to 100°]. Zn has 4 C at 2.03 Å [ZnC₄ tetrahedron]. C has 1 N at 1.17 Å and 1 Zn at 2.03 Å (N–C–Zn 180°). N has 1 C at 1.17 Å and 3 K at 2.95 Å.", "Formation energy: −0.226 eV per atom, from bcc K (space group Im-3m), hcp Zn (space group P6_3/mmc), graphite (space group P6_3/mmc) and N₂ molecules.", "Magnetism: no moments survive from a start with parallel spins.", "Band gap (BEEF-vdW): 6.12 eV, indirect, from X to Γ. The least direct gap is 6.19 eV, at X."]}, "run_times": {"this_calculation": ["The learned potential PET-MAD, first guess at the structure, which DFT may not use (22 atoms): 9 s on 4 vCPUs (AMD EPYC).", "VASP, BEEF-vdW single point, 2 runs (22 atoms): 97 s (2×2×2 k-mesh, spin-polarised, light settings) and 1.7 min (4×4×4 k-mesh) on 32 vCPUs (AMD EPYC).", "The learned potential PET-OMat, finite-difference Hessian to precondition DFT's relaxation (22 atoms): 12 s on 4 vCPUs (AMD EPYC).", "VASP, BEEF-vdW relaxation (22 atoms, 2×2×2 k-mesh, 3 steps): 1.7 min on 32 vCPUs (Intel Xeon).", "VASP, BEEF-vdW single point with band energies (22 atoms, 16 k-points, bands at 40 k-points): 3.6 min on 32 vCPUs (AMD EPYC).", "Together these used 4.6 vCPU-hours."]}}